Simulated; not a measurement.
{"material": "amorphous Nb₀.₉Hf₀.₁O₂.₄₅ on Ge", "family": "amorphous insulators on silicon, germanium and other cubic channels", "design": {"channel": "Ge", "host": "Nb", "guest": "Hf", "share": 0.1, "nitrogen": 0}, "what": "one periodic stack of amorphous Nb₀.₉Hf₀.₁O₂.₄₅ and Ge(001), with two interfaces", "formula": "Hf4Nb32Ge88O104", "method": "A stack is periodic, with two abrupt interfaces on Ge(001), and has no native oxide, interlayer, hydrogen or fixed charge. The insulator has just enough extra anions to take the electrons of the faces' cut bonds. The insulator was melted and quenched between the faces by the learned potential PET-MAD, with every mass set to 25 u, under restraints that keep the channel whole, its back bonds free of anions, the anions apart and the film unpolarised. Then r²SCAN relaxed it for up to about eight steps at one k-point, with the channel's inner planes held, and lined up the two sides by the potentials at their atoms. The insulator's edges are medians over 6 cells of the glass alone, which PET-MAD quenched and r²SCAN relaxed. They are from PBE0 with 1/ε∞ of exact exchange, in one snapshot of PET-MAD's zero-point and 300 K vibrations. The channel's edges are HSE06's at r²SCAN's lattice, with the valence edge raised as spin–orbit coupling raises r²SCAN's. The code is our DFT code, but for the channel's lattice and spin–orbit shift and the glass's ε∞, which are VASP's.", "check_against_measurements": {"summary": "This method failed its check, against internal photoemission from one group on 12 channels and photoemission from seven groups on silicon. Between channels, a change in the insulator's conduction edge over the channel's valence edge was 0.68 eV off (root mean square), where 0.5 was allowed and predicting no change gives 0.70. A change of insulator was 0.69 eV off for electrons, against 0.64, and 0.87 for holes, against 0.92. Without silica, both were about twice as far off as predicting no change. Against internal photoemission, the conduction edges of insulators other than silica lay 0.5 eV too low on silicon, on average, and 0.5 eV too high on germanium. Barriers for holes were 0.7 eV too high on average, and Al₂O₃'s and HfO₂'s on silicon 0.9 to 2.3 eV too high. Nine of the alloy channels weren't compared, SiGe among them. The channel's gap, which the barrier for electrons subtracts, is unchecked, as are the density, the permittivity and the bonds.", "properties": {}}, "caveats": ["The potential feels no long-range field, and it sets where the ions near the interface end up, and so the interface's dipole. Melting eight pairs again in r²SCAN moved their mean barriers by up to 0.7 eV, and the standard errors leave that out.", "A stack has a gap if r²SCAN gives it over 0.3 eV at its one k-point. The others are averaged in, and the mean is unsound if they are the majority.", "By our own rule, a cell is partly crystallised if its cations' strongest Bragg peak is over half a perfect crystal's. Glassy ones have 0.15 to 0.4 of it, and some lie between.", "The hybrid's gaps of these glasses can miss those of real films by about 2 eV either way. Silica's is 9.9 eV against a measured 8.9 (Afanas'ev and Stesmans, 2000)."], "this_stack": {"electron_barrier_ev": 1.429, "hole_barrier_ev": 3.307, "r2scan_gap_at_one_k_point_ev": 0.599}, "mean_of_all_stacks": {"electron_barrier_ev": 1.353, "hole_barrier_ev": 3.382, "percent_with_a_gap": 100.0}, "partly_crystallised": false, "strongest_bragg_peak_of_the_cations": 0.264, "mean_atom_of_the_channel_faces": {"bonds_to_insulator_anions": 2.125, "bonds_to_insulator_cations": 0.0, "bonds_along_the_face": 0.0, "share_with_under_four_bonds": 0.062}, "largest_force_left_ev_angstrom": 0.676, "quench_ps": 14.4, "structure_from_learned_potential": {"lattice_angstrom": [[11.361, 0.0, 0.0], [0.0, 11.361, 0.0], [0.0, 0.0, 38.246]], "sites_fractional": [["Ge", 0.0345, 0.0028, 0.3731], ["Ge", 0.2229, 0.2324, 0.3745], ["Ge", 0.9478, 0.4961, 0.3826], ["Ge", 0.2772, 0.7652, 0.3698], ["Ge", 0.4854, 0.9891, 0.3715], ["Ge", 0.7411, 0.2325, 0.3699], ["Ge", 0.5345, 0.5188, 0.3699], ["Ge", 0.7349, 0.7305, 0.3667], ["Ge", 0.1125, 0.3904, 0.3416], ["Ge", 0.371, 0.1293, 0.3361], ["Ge", 0.1342, 0.8694, 0.3324], ["Ge", 0.3816, 0.6185, 0.3343], ["Ge", 0.6361, 0.3768, 0.3327], ["Ge", 0.8869, 0.1174, 0.3367], ["Ge", 0.6222, 0.8774, 0.3341], ["Ge", 0.8783, 0.6181, 0.3323], ["Ge", 0.0043, 0.2552, 0.3], ["Ge", 0.253, 0.0032, 0.2971], ["Ge", 0.0002, 0.7502, 0.2973], ["Ge", 0.247, 0.4952, 0.2996], ["Ge", 0.4998, 0.2512, 0.2987], ["Ge", 0.753, 0.0006, 0.2986], ["Ge", 0.5, 0.7503, 0.2972], ["Ge", 0.7531, 0.5013, 0.2952], ["Ge", 0.125, 0.125, 0.2599], ["Ge", 0.375, 0.375, 0.2599], ["Ge", 0.125, 0.625, 0.2599], ["Ge", 0.375, 0.875, 0.2599], ["Ge", 0.625, 0.125, 0.2599], ["Ge", 0.875, 0.375, 0.2599], ["Ge", 0.625, 0.625, 0.2599], ["Ge", 0.875, 0.875, 0.2599], ["Ge", 0.0, 0.0, 0.2228], ["Ge", 0.25, 0.25, 0.2228], ["Ge", 0.0, 0.5, 0.2228], ["Ge", 0.25, 0.75, 0.2228], ["Ge", 0.5, 0.0, 0.2228], ["Ge", 0.75, 0.25, 0.2228], ["Ge", 0.5, 0.5, 0.2228], ["Ge", 0.75, 0.75, 0.2228], ["Ge", 0.125, 0.375, 0.1857], ["Ge", 0.375, 0.125, 0.1857], ["Ge", 0.125, 0.875, 0.1857], ["Ge", 0.375, 0.625, 0.1857], ["Ge", 0.625, 0.375, 0.1857], ["Ge", 0.875, 0.125, 0.1857], ["Ge", 0.625, 0.875, 0.1857], ["Ge", 0.875, 0.625, 0.1857], ["Ge", 0.0, 0.25, 0.1485], ["Ge", 0.25, 0.0, 0.1485], ["Ge", 0.0, 0.75, 0.1485], ["Ge", 0.25, 0.5, 0.1485], ["Ge", 0.5, 0.25, 0.1485], ["Ge", 0.75, 0.0, 0.1485], ["Ge", 0.5, 0.75, 0.1485], ["Ge", 0.75, 0.5, 0.1485], ["Ge", 0.125, 0.125, 0.1114], ["Ge", 0.375, 0.375, 0.1114], ["Ge", 0.125, 0.625, 0.1114], ["Ge", 0.375, 0.875, 0.1114], ["Ge", 0.625, 0.125, 0.1114], ["Ge", 0.875, 0.375, 0.1114], ["Ge", 0.625, 0.625, 0.1114], ["Ge", 0.875, 0.875, 0.1114], ["Ge", 0.0009, 0.0001, 0.0745], ["Ge", 0.2517, 0.2494, 0.075], ["Ge", 0.9963, 0.5061, 0.0753], ["Ge", 0.2513, 0.748, 0.0727], ["Ge", 0.5011, 0.9982, 0.0738], ["Ge", 0.7506, 0.2465, 0.0728], ["Ge", 0.5034, 0.4971, 0.0746], ["Ge", 0.7502, 0.7505, 0.0749], ["Ge", 0.1225, 0.3815, 0.0413], ["Ge", 0.3937, 0.1413, 0.0382], ["Ge", 0.1268, 0.8798, 0.0367], ["Ge", 0.3806, 0.6193, 0.0374], ["Ge", 0.6195, 0.3689, 0.0357], ["Ge", 0.8765, 0.12, 0.0363], ["Ge", 0.6302, 0.8734, 0.0378], ["Ge", 0.8811, 0.6374, 0.0375], ["Ge", 0.016, 0.2453, 0.004], ["Ge", 0.2493, 0.0247, 0.0045], ["Ge", 0.9706, 0.7931, 0.9994], ["Ge", 0.2554, 0.489, 0.0025], ["Ge", 0.4575, 0.3074, 0.993], ["Ge", 0.7551, 0.9922, 0.9986], ["Ge", 0.5245, 0.7278, 0.0023], ["Ge", 0.7819, 0.4799, 0.0058], ["O", 0.2733, 0.8287, 0.6952], ["Nb", 0.1063, 0.4731, 0.7237], ["O", 0.0868, 0.4256, 0.8308], ["O", 0.9926, 0.501, 0.6871], ["O", 0.3418, 0.494, 0.6706], ["O", 0.4704, 0.2681, 0.6482], ["Nb", 0.466, 0.8115, 0.6094], ["Nb", 0.3646, 0.5192, 0.5242], ["O", 0.151, 0.9007, 0.8295], ["O", 0.6087, 0.6373, 0.9749], ["O", 0.7907, 0.4041, 0.6484], ["O", 0.6982, 0.1897, 0.6166], ["O", 0.4299, 0.9793, 0.5185], ["O", 0.5749, 0.8045, 0.4625], ["O", 0.6785, 0.0669, 0.9668], ["O", 0.2314, 0.5687, 0.9625], ["Nb", 0.701, 0.8774, 0.4789], ["O", 0.4971, 0.0011, 0.9211], ["O", 0.7837, 0.5041, 0.9572], ["Nb", 0.5924, 0.1547, 0.9273], ["O", 0.4398, 0.3, 0.7145], ["Nb", 0.321, 0.2882, 0.6764], ["O", 0.4729, 0.1953, 0.9631], ["O", 0.362, 0.9733, 0.802], ["Nb", 0.172, 0.1418, 0.9353], ["O", 0.6078, 0.6554, 0.8394], ["O", 0.2673, 0.0163, 0.5773], ["O", 0.4363, 0.5619, 0.8004], ["O", 0.7566, 0.6241, 0.7018], ["O", 0.566, 0.4034, 0.6072], ["O", 0.7171, 0.2809, 0.7735], ["O", 0.8872, 0.3647, 0.9948], ["O", 0.2567, 0.7807, 0.9229], ["O", 0.4904, 0.766, 0.9109], ["O", 0.0193, 0.5173, 0.9378], ["Nb", 0.4119, 0.3459, 0.6013], ["O", 0.8106, 0.378, 0.7267], ["Nb", 0.6158, 0.1384, 0.431], ["O", 0.4902, 0.2082, 0.8907], ["O", 0.3466, 0.7116, 0.6366], ["O", 0.4937, 0.4454, 0.4074], ["Nb", 0.5953, 0.5984, 0.7178], ["O", 0.1761, 0.1757, 0.8359], ["Nb", 0.4059, 0.0509, 0.5625], ["O", 0.3369, 0.7814, 0.4778], ["O", 0.5876, 0.4615, 0.7555], ["O", 0.6497, 0.8596, 0.5232], ["O", 0.9883, 0.478, 0.7584], ["O", 0.0404, 0.104, 0.9119], ["Nb", 0.3956, 0.8851, 0.9339], ["O", 0.3852, 0.3892, 0.4957], ["O", 0.8497, 0.8015, 0.4696], ["O", 0.5075, 0.9713, 0.5922], ["O", 0.9842, 0.633, 0.4053], ["O", 0.1836, 0.3427, 0.7041], ["Nb", 0.8278, 0.4793, 0.6893], ["O", 0.2712, 0.3208, 0.6299], ["O", 0.2219, 0.4438, 0.7707], ["Nb", 0.6241, 0.5588, 0.7986], ["Nb", 0.343, 0.6477, 0.6811], ["Nb", 0.4842, 0.6605, 0.8735], ["O", 0.8602, 0.3157, 0.8266], ["O", 0.274, 0.0021, 0.9573], ["O", 0.5824, 0.5451, 0.9006], ["Nb", 0.5989, 0.2472, 0.8122], ["O", 0.0098, 0.9166, 0.4116], ["O", 0.2829, 0.1244, 0.6783], ["Nb", 0.6478, 0.302, 0.6416], ["Nb", 0.8668, 0.3728, 0.7815], ["O", 0.6966, 0.0402, 0.4639], ["Nb", 0.1453, 0.6643, 0.932], ["Nb", 0.3894, 0.1083, 0.774], ["O", 0.1983, 0.6071, 0.7193], ["O", 0.6964, 0.1534, 0.8367], ["O", 0.6217, 0.1311, 0.3759], ["O", 0.947, 0.0618, 0.8517], ["Hf", 0.3299, 0.2116, 0.8686], ["O", 0.1376, 0.1285, 0.9891], ["Nb", 0.0865, 0.9917, 0.8698], ["O", 0.0495, 0.8675, 0.8932], ["Nb", 0.3487, 0.9677, 0.6888], ["Nb", 0.611, 0.4865, 0.9439], ["Nb", 0.9528, 0.7736, 0.431], ["O", 0.4833, 0.6198, 0.5139], ["Nb", 0.1567, 0.2968, 0.8034], ["O", 0.4742, 0.4465, 0.9681], ["O", 0.4513, 0.9264, 0.6561], ["O", 0.3039, 0.3411, 0.9954], ["O", 0.6221, 0.6753, 0.7628], ["O", 0.6612, 0.2266, 0.6906], ["O", 0.4247, 0.2242, 0.5702], ["O", 0.748, 0.2417, 0.4163], ["O", 0.7852, 0.5141, 0.7949], ["O", 0.4358, 0.8352, 0.9782], ["O", 0.1266, 0.1167, 0.3888], ["O", 0.2477, 0.0536, 0.8914], ["O", 0.3779, 0.8769, 0.3784], ["O", 0.6141, 0.4488, 0.6926], ["O", 0.356, 0.5642, 0.8773], ["Hf", 0.4709, 0.8067, 0.5135], ["O", 0.2261, 0.7291, 0.411], ["O", 0.6352, 0.626, 0.3851], ["O", 0.2941, 0.3688, 0.8445], ["O", 0.0371, 0.2759, 0.9574], ["O", 0.2618, 0.2025, 0.7696], ["O", 0.394, 0.7825, 0.8478], ["O", 0.2203, 0.638, 0.8184], ["O", 0.2458, 0.2668, 0.9143], ["O", 0.2952, 0.5307, 0.4439], ["O", 0.073, 0.7283, 0.4638], ["O", 0.2313, 0.5926, 0.5081], ["O", 0.0191, 0.2687, 0.7802], ["O", 0.8952, 0.3298, 0.8985], ["O", 0.5381, 0.1866, 0.7648], ["O", 0.4171, 0.7766, 0.5627], ["Nb", 0.3156, 0.5873, 0.7702], ["O", 0.5963, 0.74, 0.6149], ["O", 0.2794, 0.2815, 0.4144], ["Nb", 0.9235, 0.3964, 0.9412], ["O", 0.415, 0.5841, 0.7317], ["O", 0.4385, 0.1827, 0.822], ["O", 0.1234, 0.599, 0.8862], ["O", 0.8625, 0.8884, 0.9819], ["O", 0.7342, 0.1402, 0.903], ["O", 0.4109, 0.0137, 0.7334], ["Nb", 0.2339, 0.6762, 0.4595], ["Hf", 0.8442, 0.1925, 0.8656], ["Hf", 0.3872, 0.3783, 0.4422], ["O", 0.0371, 0.7401, 0.9609], ["O", 0.3556, 0.4707, 0.5723], ["O", 0.5161, 0.244, 0.45], ["Nb", 0.2882, 0.8303, 0.8139], ["O", 0.5104, 0.6911, 0.6862], ["O", 0.5958, 0.4009, 0.826], ["O", 0.2984, 0.7607, 0.77], ["Nb", 0.6027, 0.3103, 0.7273], ["Nb", 0.2071, 0.5197, 0.8512], ["O", 0.5062, 0.0203, 0.4164], ["O", 0.8053, 0.7913, 0.403], ["O", 0.6475, 0.3274, 0.9375]]}, "structure_after_r2scan": {"lattice_angstrom": [[11.361, 0.0, 0.0], [0.0, 11.361, 0.0], [0.0, 0.0, 38.246]], "sites_fractional": [["Ge", 0.0303, 0.0063, 0.3722], ["Ge", 0.2181, 0.2351, 0.3731], ["Ge", 0.9368, 0.4966, 0.3885], ["Ge", 0.2723, 0.7683, 0.3694], ["Ge", 0.4812, 0.9903, 0.3729], ["Ge", 0.7327, 0.23, 0.3684], ["Ge", 0.5302, 0.5221, 0.3698], ["Ge", 0.734, 0.7316, 0.3669], ["Ge", 0.1057, 0.3936, 0.3394], ["Ge", 0.3694, 0.1294, 0.3351], ["Ge", 0.1308, 0.872, 0.3324], ["Ge", 0.3767, 0.6206, 0.3348], ["Ge", 0.6312, 0.3781, 0.3329], ["Ge", 0.8825, 0.1192, 0.3364], ["Ge", 0.6196, 0.8788, 0.3336], ["Ge", 0.8825, 0.6139, 0.3328], ["Ge", 0.0029, 0.2542, 0.2994], ["Ge", 0.2517, 0.0027, 0.297], ["Ge", 0.9992, 0.7494, 0.2974], ["Ge", 0.2457, 0.4954, 0.2991], ["Ge", 0.4988, 0.2512, 0.2982], ["Ge", 0.7514, 0.0004, 0.2982], ["Ge", 0.4982, 0.7489, 0.2975], ["Ge", 0.7527, 0.5009, 0.2959], ["Ge", 0.125, 0.125, 0.2599], ["Ge", 0.375, 0.375, 0.2599], ["Ge", 0.125, 0.625, 0.2599], ["Ge", 0.375, 0.875, 0.2599], ["Ge", 0.625, 0.125, 0.2599], ["Ge", 0.875, 0.375, 0.2599], ["Ge", 0.625, 0.625, 0.2599], ["Ge", 0.875, 0.875, 0.2599], ["Ge", 0.0, 0.0, 0.2228], ["Ge", 0.25, 0.25, 0.2228], ["Ge", 0.0, 0.5, 0.2228], ["Ge", 0.25, 0.75, 0.2228], ["Ge", 0.5, 0.0, 0.2228], ["Ge", 0.75, 0.25, 0.2228], ["Ge", 0.5, 0.5, 0.2228], ["Ge", 0.75, 0.75, 0.2228], ["Ge", 0.125, 0.375, 0.1857], ["Ge", 0.375, 0.125, 0.1857], ["Ge", 0.125, 0.875, 0.1857], ["Ge", 0.375, 0.625, 0.1857], ["Ge", 0.625, 0.375, 0.1857], ["Ge", 0.875, 0.125, 0.1857], ["Ge", 0.625, 0.875, 0.1857], ["Ge", 0.875, 0.625, 0.1857], ["Ge", 0.0, 0.25, 0.1485], ["Ge", 0.25, 0.0, 0.1485], ["Ge", 0.0, 0.75, 0.1485], ["Ge", 0.25, 0.5, 0.1485], ["Ge", 0.5, 0.25, 0.1485], ["Ge", 0.75, 0.0, 0.1485], ["Ge", 0.5, 0.75, 0.1485], ["Ge", 0.75, 0.5, 0.1485], ["Ge", 0.125, 0.125, 0.1114], ["Ge", 0.375, 0.375, 0.1114], ["Ge", 0.125, 0.625, 0.1114], ["Ge", 0.375, 0.875, 0.1114], ["Ge", 0.625, 0.125, 0.1114], ["Ge", 0.875, 0.375, 0.1114], ["Ge", 0.625, 0.625, 0.1114], ["Ge", 0.875, 0.875, 0.1114], ["Ge", 0.0012, 0.9993, 0.0741], ["Ge", 0.2508, 0.25, 0.0745], ["Ge", 0.9975, 0.5057, 0.076], ["Ge", 0.2493, 0.7471, 0.0724], ["Ge", 0.4984, 0.0027, 0.0736], ["Ge", 0.7468, 0.2493, 0.0735], ["Ge", 0.4995, 0.5018, 0.0739], ["Ge", 0.7444, 0.754, 0.0746], ["Ge", 0.1192, 0.3801, 0.0407], ["Ge", 0.3908, 0.1429, 0.0363], ["Ge", 0.1251, 0.876, 0.035], ["Ge", 0.3737, 0.6201, 0.0344], ["Ge", 0.6181, 0.3742, 0.0357], ["Ge", 0.8717, 0.1203, 0.0374], ["Ge", 0.6201, 0.875, 0.0362], ["Ge", 0.8794, 0.6368, 0.0394], ["Ge", 0.0029, 0.2496, 0.0052], ["Ge", 0.2453, 0.0261, 0.0052], ["Ge", 0.9653, 0.7858, 0.9998], ["Ge", 0.248, 0.4817, 0.0006], ["Ge", 0.4627, 0.3072, 0.9927], ["Ge", 0.755, 0.9899, 0.9998], ["Ge", 0.5034, 0.7441, 0.9984], ["Ge", 0.7849, 0.4794, 0.0081], ["O", 0.2798, 0.7898, 0.6891], ["Nb", 0.1098, 0.4347, 0.7191], ["O", 0.0985, 0.3968, 0.8283], ["O", 0.9951, 0.4569, 0.6824], ["O", 0.3488, 0.458, 0.6644], ["O", 0.4658, 0.2345, 0.6431], ["Nb", 0.4715, 0.7852, 0.6034], ["Nb", 0.3619, 0.5235, 0.5235], ["O", 0.1461, 0.8526, 0.8307], ["O", 0.5942, 0.6559, 0.972], ["O", 0.7937, 0.3585, 0.6426], ["O", 0.6851, 0.1583, 0.6079], ["O", 0.4079, 0.9597, 0.5178], ["O", 0.5769, 0.8112, 0.4599], ["O", 0.6884, 0.0649, 0.9656], ["O", 0.193, 0.5484, 0.9618], ["Nb", 0.697, 0.8873, 0.4788], ["O", 0.501, 0.9996, 0.9224], ["O", 0.7797, 0.5275, 0.9632], ["Nb", 0.6002, 0.1411, 0.9256], ["O", 0.4426, 0.2581, 0.7106], ["Nb", 0.3209, 0.248, 0.671], ["O", 0.4997, 0.2133, 0.959], ["O", 0.3352, 0.9489, 0.7951], ["Nb", 0.1519, 0.1508, 0.9408], ["O", 0.6086, 0.6218, 0.8327], ["O", 0.2722, 0.9811, 0.5831], ["O", 0.4382, 0.5239, 0.7925], ["O", 0.7644, 0.5792, 0.6979], ["O", 0.5607, 0.3771, 0.6039], ["O", 0.7219, 0.2398, 0.7688], ["O", 0.877, 0.359, 0.9923], ["O", 0.2449, 0.7614, 0.9301], ["O", 0.4628, 0.7792, 0.901], ["O", 0.9706, 0.4948, 0.9282], ["Nb", 0.4027, 0.3277, 0.5978], ["O", 0.8174, 0.3319, 0.7213], ["Nb", 0.6079, 0.1459, 0.4309], ["O", 0.5024, 0.196, 0.8873], ["O", 0.3573, 0.6783, 0.6306], ["O", 0.486, 0.4546, 0.408], ["Nb", 0.6009, 0.5564, 0.7116], ["O", 0.1898, 0.147, 0.8344], ["Nb", 0.3993, 0.028, 0.5626], ["O", 0.3415, 0.7763, 0.4714], ["O", 0.5887, 0.4216, 0.7486], ["O", 0.6393, 0.8625, 0.5222], ["O", 0.9898, 0.435, 0.7537], ["O", 0.0661, 0.049, 0.9171], ["Nb", 0.3779, 0.895, 0.9261], ["O", 0.3673, 0.3935, 0.495], ["O", 0.8476, 0.8157, 0.4699], ["O", 0.5136, 0.9473, 0.5875], ["O", 0.9721, 0.6311, 0.4101], ["O", 0.1879, 0.3057, 0.7004], ["Nb", 0.8303, 0.4332, 0.6839], ["O", 0.2638, 0.2894, 0.6262], ["O", 0.2206, 0.417, 0.7662], ["Nb", 0.6197, 0.5211, 0.7931], ["Nb", 0.3517, 0.6125, 0.6745], ["Nb", 0.492, 0.6535, 0.8684], ["O", 0.8665, 0.279, 0.8222], ["O", 0.2672, 0.0214, 0.9578], ["O", 0.5943, 0.5716, 0.901], ["Nb", 0.6074, 0.2046, 0.8081], ["O", 0.0054, 0.9232, 0.4113], ["O", 0.2811, 0.0868, 0.6726], ["Nb", 0.6439, 0.2682, 0.6352], ["Nb", 0.8679, 0.3366, 0.7768], ["O", 0.6881, 0.0495, 0.4642], ["Nb", 0.126, 0.6576, 0.9301], ["Nb", 0.3884, 0.0782, 0.7687], ["O", 0.2016, 0.568, 0.7137], ["O", 0.7064, 0.1135, 0.8331], ["O", 0.6155, 0.1269, 0.3759], ["O", 0.9676, 0.0273, 0.8571], ["Hf", 0.3445, 0.1888, 0.8645], ["O", 0.1312, 0.1348, 0.9947], ["Nb", 0.1009, 0.94, 0.8732], ["O", 0.0549, 0.8116, 0.8949], ["Nb", 0.3498, 0.9313, 0.6833], ["Nb", 0.6194, 0.5072, 0.9448], ["Nb", 0.95, 0.7827, 0.4323], ["O", 0.4865, 0.6093, 0.5075], ["Nb", 0.162, 0.2656, 0.8015], ["O", 0.4898, 0.4437, 0.9658], ["O", 0.4566, 0.8939, 0.6516], ["O", 0.3077, 0.3412, 0.9888], ["O", 0.6272, 0.6345, 0.757], ["O", 0.6577, 0.1883, 0.6844], ["O", 0.4099, 0.2039, 0.5672], ["O", 0.7386, 0.2474, 0.4146], ["O", 0.783, 0.4729, 0.7892], ["O", 0.4166, 0.843, 0.9728], ["O", 0.1243, 0.1195, 0.3871], ["O", 0.2737, 0.9746, 0.8879], ["O", 0.3781, 0.8741, 0.3796], ["O", 0.6221, 0.4078, 0.6866], ["O", 0.3739, 0.5489, 0.8703], ["Hf", 0.4694, 0.796, 0.5092], ["O", 0.2088, 0.7299, 0.409], ["O", 0.6348, 0.627, 0.3844], ["O", 0.3091, 0.3437, 0.8432], ["O", 0.0201, 0.2607, 0.9567], ["O", 0.2701, 0.1839, 0.7659], ["O", 0.4075, 0.7576, 0.835], ["O", 0.2273, 0.6068, 0.8148], ["O", 0.247, 0.2253, 0.9087], ["O", 0.2749, 0.5291, 0.4419], ["O", 0.0698, 0.74, 0.4648], ["O", 0.2319, 0.6029, 0.5076], ["O", 0.028, 0.2302, 0.7788], ["O", 0.9084, 0.2848, 0.8962], ["O", 0.5448, 0.1433, 0.761], ["O", 0.4164, 0.7453, 0.5578], ["Nb", 0.3142, 0.558, 0.7638], ["O", 0.603, 0.7158, 0.6072], ["O", 0.2756, 0.2846, 0.4125], ["Nb", 0.8829, 0.3731, 0.9367], ["O", 0.4188, 0.5613, 0.7258], ["O", 0.4453, 0.1425, 0.8179], ["O", 0.1419, 0.566, 0.8864], ["O", 0.8599, 0.8854, 0.9833], ["O", 0.7386, 0.1232, 0.9], ["O", 0.4064, 0.9832, 0.7281], ["Nb", 0.2259, 0.6773, 0.4579], ["Hf", 0.8543, 0.159, 0.8624], ["Hf", 0.3776, 0.3831, 0.4414], ["O", 0.0131, 0.7188, 0.961], ["O", 0.3544, 0.458, 0.5705], ["O", 0.5085, 0.2525, 0.4494], ["Nb", 0.2809, 0.7984, 0.8082], ["O", 0.5223, 0.6457, 0.678], ["O", 0.5989, 0.3606, 0.8195], ["O", 0.2844, 0.7289, 0.7639], ["Nb", 0.6037, 0.2669, 0.7225], ["Nb", 0.2169, 0.4929, 0.8494], ["O", 0.4968, 0.0268, 0.4177], ["O", 0.805, 0.7948, 0.4024], ["O", 0.6936, 0.3507, 0.9335]]}, "definitions": "The barrier for holes is the channel's valence edge less the insulator's, and that for electrons is the insulator's conduction edge less the channel's. By our own rule, the glass's valence edge passes over one filled level for every 20 anions, which in oxides usually puts it 0.2 to 0.7 eV under the highest, and with nitrogen can put it further. Its conduction edge passes over up to as many empty levels that are spread over fewer than ten atoms.", "run_times": ["r²SCAN and HSE06 on the channel's crystal in our DFT code (8 atoms): 44 s on 16 vCPUs (Intel Xeon).", "melt, quench and vibrations of the glass with PET-MAD, 6 runs (100 atoms): 1,700 to 2,120 s each on 4 vCPUs (AMD EPYC).", "r²SCAN relaxation of the glass in our DFT code, 6 runs (100 atoms): 446 to 1,122 s each on 16 vCPUs (AMD EPYC, Intel Xeon).", "levels of the glass in our DFT code, once with HSE06 and twice with dielectric-dependent PBE0, 6 runs (100 atoms): 338 to 763 s each on 16 vCPUs (AMD EPYC, Intel Xeon).", "melt and quench of the insulator on the channel with PET-MAD, 10 runs (228 atoms): 1,002 to 1,416 s each on 16 vCPUs (AMD EPYC).", "r²SCAN relaxation of the stack in our DFT code, 10 runs (228 atoms): 453 to 1,365 s each on 16 vCPUs (AMD EPYC, Intel Xeon)."]}